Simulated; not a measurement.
{"formula": "P", "space_group": "R-3m", "property": "optical response and colour of a metal", "method": {"name": "r²SCAN+rVV10", "program": "dft", "known_error": "In our tests on 21 metals, its reflectance near 633 nm missed the measured one by 4 percentage points in the median, but by 19 to 28 in copper, TiN and AuAl₂, and in an earlier test by 38 in VN."}, "notes": ["The spectrum is that of independent particles, without local fields or spin–orbit coupling. The free electrons' damping isn't calculated, but taken as 0.1 eV. The transitions between bands are smeared by 0.1 eV, and their lifetimes, which would smooth peaks and dips, are left out.", "A reflectance is a flat surface's at normal incidence, and the colour is that of its mirror reflection in daylight. They and ε are means over polarisations. The film is free-standing and has that mean ε, and the sunlight is AM1.5G. The sphere is far smaller than the wavelength, and a value for a range is a mean over photon energy.", "Local fields would change ε most for light polarised perpendicular to its layers.", "The lowest plasmon is taken as the first energy at which ε₁ rises through zero with an ε₂ under 2, or under 5 if that zero is sharp."], "structure": {"cell": {"a": 3.461, "c": 9.13}, "sites": [["P", "6c", 0, 0, 0.2292]], "relaxed_in": "r²SCAN+rVV10", "starting_structure": "a calculated one from the Materials Project"}, "values": {"unscreened_plasma_energy_of_free_electrons_eV": 3.48, "least_unscreened_plasma_energy_over_polarisations_eV": 2.87, "polarisation_of_plasmon_and_onset": "across c", "lowest_plasmon_eV": null, "interband_onset_eV": null, "reflectance_percent": {"450 nm": 59, "550 nm": 61, "633 nm": 62, "650 nm": 62}, "permittivity_at_633_nm": {"ε1": 6.4, "ε2": 38}, "interband_ε2": {"0.5 eV": 19, "0.75 eV": 36, "1 eV": 49, "1.25 eV": 49, "1.5 eV": 44, "2 eV": 37, "3 eV": 33, "5 eV": 12}, "colour_CIELAB": {"L*": 82, "a*": 0, "b*": 1, "C*": 1}, "sunlight_absorbed_by_an_opaque_piece_percent": 38, "daylight_through_a_10_nm_film_percent": 12, "width_of_hyperbolic_range_eV": 0.0, "absorption_of_a_small_sphere_in_water_um2_per_um3": {"400 to 700 nm": 7.4, "700 to 1350 nm": 2.4}, "mean_interband_ε2_from_800_to_2500_nm": 42}, "ground_state": {"method": "r²SCAN+rVV10", "program": "dft", "energy_above_hull_meV_per_atom": 59, "magnetic_order": "none"}, "notes_on_the_results": {"notes": ["The free electrons' plasma energy is 3.48 eV (3.7 across c and 2.9 along c). The plasmon is given for light polarised across c, where the crystal conducts best. That polarisation's ε₁ first rises through zero at 0.44 eV, but with an ε₂ of 35 that is too damped to count as a plasmon. That polarisation has no plasmon up to 15 eV.", "Up to 8 eV, the mean ε₂ of the transitions between bands has a local peak of 51 at 1.1 eV. For light polarised across c, the ε₂ of the transitions between bands is already over 1 at 0.3 eV, the lowest energy that is looked at, so no onset is given.", "At 633 nm, by axis, ε is −0.51 + 43i across c and 20 + 29i along c. Depending on the polarisation, it reflects 65% across c and 55% along c, a contrast of 10 points.", "The absorption of a small sphere of it in water has no strong, clear peak between 0.5 and 5 eV, but rises to 46 μm² per μm³ by 5 eV. The sphere's plasmon needs ε₁ near −3.5 and a small ε₂.", "From 1.94 eV to 3.13 eV, ε₁ is negative for one polarisation and positive for another. But to count as hyperbolic it has to be larger in size than ε₂ in both, and no such range is 0.05 eV wide. Within that stretch it comes nearest at 3.07 eV, where ε is −4.8 + 28i across c and 8.1 + 47i along c.", "The remaining notes are on the crystal's structure and ground state.", "The crystal lies 59 meV per atom above another structure of this formula, in space group P2/c."]}, "run_times": {"this_property": ["r²SCAN+rVV10 single point with independent-particle optics (2 atoms, 2,000 k-points, 11 empty bands): 1.8 min on 4 vCPUs (Intel Xeon)."]}}